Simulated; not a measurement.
{"formula": "V10Fe", "space_group": "C2/m", "property": "Bader charges", "method": {"name": "r²SCAN, with Bader's analysis of the density", "program": "our DFT code", "known_error": "In our tests on over 100 crystals, our DFT code's and VASP's mean charges of an element differed by 0.01 e in the median, and by about 0.3 e at most, in perchlorates, where our DFT code's match a calculation with all the electrons."}, "notes": ["Sites are numbered by element in the order of the structure's list, and are given only where an element's atoms differ by 0.05 e or more.", "A Bader charge is not an oxidation state: in a salt it's usually smaller, and in an alloy it also counts how the atoms share the space.", "Our own script averages the atoms' charges, and gives any maximum of the density on a bond between two like atoms of a non-metal or metalloid to those atoms.", "Electrons between the atoms, as in an electride, count as an atom's unless the density has a maximum there.", "The remaining notes are on the crystal's structure and ground state.", "r²SCAN puts the magnetic metals Cr, Fe and Co too low in energy beside many of their compounds, so one that has been made can seem unstable, most of all where that element is among its competing phases.", "r²SCAN can give a metal moments that are too large, or that the real one lacks, and can choose the wrong order."], "values": {"mean_charges_e": {"V": 0.12, "Fe": -1.24}, "charges_of_unlike_sites_e": {"V1": 0.16, "V2": 0.13, "V3": 0.04, "V4": 0.23, "V5": 0.07}, "mean_basin_volumes_Å3": {"V": 12.7, "Fe": 16.1}}, "structure": {"cell": {"a": 12.139, "b": 4.232, "c": 6.399, "beta": 119.4}, "sites": [["V", "4i", 0.0898, 0, 0.4466], ["V", "4i", 0.1821, 0, 0.9106], ["V", "4i", 0.2764, 0, 0.3684], ["V", "4i", 0.3662, 0, 0.8222], ["V", "4i", 0.4528, 0, 0.275], ["Fe", "2a", 0, 0, 0]], "relaxed_in": "r²SCAN", "starting_structure": "a guess, made by putting other elements into another crystal's structure, and relaxing or resizing it with learned potentials"}, "ground_state": {"method": "r²SCAN", "program": "our DFT code", "energy_above_hull_meV_per_atom": 5, "magnetic_order": "ferrimagnetic"}, "run_times": {"this_property": ["Our DFT code, r²SCAN single point with Bader charges (11 atoms, 640 k-points, spin-polarised): 86 s on 16 vCPUs (AMD EPYC)."]}}